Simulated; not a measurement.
{"formula": "TlCeMnS3", "space_group": "Pnma", "property": "magnetic ground state among collinear orders", "method": {"name": "r²SCAN", "program": "dft", "known_error": "On compounds of Ce, Yb and the actinides in our tests, it told rightly whether a magnet has a net moment or is an antiferromagnet in 29 of 41, and gave moments to 30 of 43 that have no magnetic order."}, "notes": ["The moments are spins alone, and a site's is that within a sphere whose radius is about 0.4 of its atom's shortest bond.", "A label such as S3 counts that element's sites, in the structure's order.", "The values with spin–orbit coupling rest on a further run, with no atom moved and the spins started along c. All the others leave it out. A small change in Ce's spin doesn't show that the coupling matters little.", "r²SCAN leaves the 4f electron of trivalent Ce at the Fermi level, which can make an insulator a metal. A partly filled 4f shell has several states in r²SCAN, and a calculation can end in one that is up to 0.1 eV per atom above the lowest.", "The moment on Ce is the spin alone, without the orbital moment, which opposes the spin and is usually larger."], "caution": "Some of these results are doubtful; see the notes after them.", "structure": {"cell": {"a": 11.456, "b": 4.272, "c": 12.031}, "sites": [["Tl", "4c", 0.1615, 0.25, 0.0107], ["Ce", "4c", 0.0135, 0.25, 0.671], ["Mn", "4c", 0.2478, 0.25, 0.2965], ["S", "4c", 0.1095, 0.25, 0.4436], ["S", "4c", 0.2798, 0.25, 0.7075], ["S", "4c", 0.4515, 0.25, 0.3275]], "relaxed_in": "r²SCAN", "starting_structure": "a calculated one from the Open Quantum Materials Database"}, "values": {"magnetic_order": "antiferromagnetic", "kind_of_order_is_decided_in_this_method": true, "net_moment_μB_per_formula_unit": 0.0, "site_moments_μB": {"Ce": [1.0, -1.0], "Mn": [4.02, -4.02], "S3": [0.03, -0.03]}, "with_spin_orbit": {"sizes_of_spin_moments_μB": {"Ce": 0.99, "Mn": 4.01}}, "without_it_on_the_same_k_points": {"sizes_of_spin_moments_μB": {"Ce": 1.0, "Mn": 4.02}}, "list_of_orders": [{"order": "the ground state's order (spins opposed in all of the Mn–Mn pairs at 4.30 Å, all at 5.84 Å, all of the Ce–Ce pairs at 6.03 Å and none of the Ce–Mn pairs at 5.21 Å)", "energy_meV_per_magnetic_atom": -39}, {"order": "spins opposed in all of the Mn–Mn pairs at 4.30 Å, all at 5.84 Å, none of the Ce–Ce pairs at 6.03 Å and none of the Ce–Mn pairs at 5.21 Å", "energy_meV_per_magnetic_atom": -39}, {"order": "spins opposed in all of the Mn–Mn pairs at 4.30 Å, all at 5.84 Å, none of the Ce–Ce pairs at 6.03 Å and all of the Ce–Mn pairs at 5.21 Å", "energy_meV_per_magnetic_atom": -38}, {"order": "parallel spins", "energy_meV_per_magnetic_atom": 0}, {"order": "Ce opposed to Mn (spins opposed in none of the Mn–Mn pairs at 4.30 Å, none at 5.84 Å, none of the Ce–Ce pairs at 6.03 Å and all of the Ce–Mn pairs at 5.21 Å)", "energy_meV_per_magnetic_atom": 22}]}, "ground_state": {"method": "r²SCAN", "program": "dft", "energy_above_hull_meV_per_atom": 10}, "notes_on_the_results": {"notes": ["By their coarse meshes of k-points, the list's energies can be several meV off.", "Mn spins are opposed in all of the Mn–Mn pairs at 4.27 Å and in all at 5.84 Å. Ce spins are opposed in all of the Ce–Ce pairs at 4.27 Å and in half at 4.65 Å.", "This is the lowest state found from 52 collinear starts. The list's distances and energies, per Ce or Mn atom, are from rougher runs with fewer k-points, on the structure relaxed from parallel spins. With the two compared states relaxed and with the full k-points, this state lies 42 meV per Ce or Mn atom below parallel spins. The list leaves out further states, from −38 up.", "Beside the open 4f shell of trivalent Ce, the gap in r²SCAN usually opens at the 4f levels, and one of this size was typically a third of HSE06's in our tests."]}}